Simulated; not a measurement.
{"subject": "A step of wet etching: the Sn–O bond of SnF₃–OSi(OH)₃, attacked in water by water, with 3 further water molecules", "context": "The cluster is a free molecule that stands for one site of a silicate of Sn, with no lattice to hold it. A metal starts with at most four neighbours here, fewer than it has in many solids, and so may react far more easily than its film. Its levels include its uptake of water, which is taken to be fast, so they aren't like for like with a nonmetal's. It can take up only the case's own few waters, which it shares with any second metal, so it may still have too few. The etchant is met in rinses and every aqueous bath. Clusters and etchants are crossed systematically, so this needn't be a workable etch, and one step's rate isn't a film's etch rate.", "cluster_smiles": "O[Si](O)(O)[O:2][Sn:1]([F])([F])[F]", "etchant_smiles": "[OH2:3]", "numbered_atoms": "1 is the centre, 2 leaves it, and 3 or an atom like it attacks. Protons on N, O, S and halogens are free to move, so the names are of the starting forms.", "total_charge": 0, "method": {"search": "A learned potential (OrbMol-v2), with a correction for the solvent that we fitted to DFT, searched at random for the complexes, intermediates and saddles, with protons passing directly or by way of the other molecules. It kept only paths on which the named etchant breaks the named bond, though a water may bind the centre too, and which leave the cluster's other bonds whole. So an attack by another of the molecules, on another bond or on a capping group may be faster. It also left out structures with a further bridge to a metal, which can be much lower. Most of that search ran on a quicker network that we taught to copy the potential, which then refined the lowest. A second search tried more of the waters on each metal, and other ways of sharing them and their protons, at the minima and saddles of the likelier paths, and a third did so again at those that then seemed to decide the barrier. DFT converged those that seemed clearly lower, and ωB97M-V chose among them. B3LYP-D4 binds each of a metal's ligands about 10 kJ/mol more weakly than ωB97M-V. That, and its liking for H₃O⁺, were then allowed for in choosing those forms, the paths and the side wells. All structures are closed shells, so no path by way of radicals, or of the solid's own electrons and holes, was searched.", "structures_and_vibrations": "B3LYP-D4 in PySCF, in a C-PCM continuum of water with SMD's radii (but at least 2 Å for metals), then converged the lowest candidates, followed each saddle downhill to both its ends by relaxations in short steps, and gave the vibrations, by differences of its forces. Its basis is def2-SVP on H to F, and def2-TZVP on heavier atoms without the main groups' f functions, with diffuse functions on N, chalcogens and halogens. Every structure, vibration and energy here is from DFT or beyond. ", "energies": "Final energies are single points by PySCF, in the def2-TZVPD basis with density fitting, in SMD's continuum of water at 25 °C, with SMD18's radii for Br and I and at least 2 Å for each metal. Elements past Kr have def2's scalar-relativistic core potentials, and there is no other relativity, no spin–orbit coupling and no counterpoise correction. The second continuum is C-PCM, with 1.2 times the van der Waals radii (1.32 Å for H, and at least 2.4 Å for metals) and no surface tensions. The values in a vacuum are on the same structures. There most ions with two or more negative charges don't bind their last electrons, which only the basis holds in. CCSD(T) is a composite estimate of its basis limit in a vacuum, with ωB97M-V's solvation energy added: Hartree–Fock in quadruple zeta, MP2's correlation extrapolated from triple and quadruple zeta (both by PySCF), and Psi4's DLPNO-CCSD(T) less its local MP2 in triple zeta, with its normal cut-offs, but for a tight one on pairs and looser ones on triples. The bases are jun-cc-pV(n+d)Z for H, B to F and Al to Cl, cc-pwCVnZ for the d block, and aug-cc-pwCVnZ less its highest diffuse shell for the heavier p block, with core potentials from Cu on. The d block's outer cores and the heavier p block's d shells are correlated, and other cores are frozen. On 14 small reactions of ours, the local approximation was 0.014 eV (0.6% of their mean size) from canonical CCSD(T) on average, and at most 0.04 eV (3%), and bound every complex a little too weakly.", "charges_and_bond_orders": "Charges, Wiberg's bond orders (both in intrinsic atomic orbitals) and frontier levels are ωB97M-V's in SMD. Atoms are numbered by their lines in that point's own structure, and angles are in degrees.", "free_energies": "A free energy adds to each method's energy the zero-point and thermal terms of a rigid rotor and harmonic oscillator, with Grimme's free-rotor entropy for soft modes, at 1 mol/L. Each state is the lowest arrangement that was found for it, with no symmetry number or entropy of conformers, so values are for one bond. Changes of conformer and of hydrogen bonds, the moves of protons away from an intermediate's centre or within the reactants' and products' complexes, and a metal's uptake of water are all taken to be fast.", "barriers_and_rates": "The barrier is the largest rise in free energy along the path, from the separate reactants, their complex, or any intermediate that is reached before that rise's top. B3LYP-D4, with estimated thermal terms, judges which minima off the path are so reached. But where such a minimum seemed deep enough to raise the barrier, and its way in lay within about 30 kJ/mol of that top, ωB97M-V at 25 °C settles it for all methods. Every method's barrier is along the path that is lowest by ωB97M-V, which needn't be its own lowest. Rates are Eyring's, with no tunnelling or recrossing. The continuum is that of pure water at 25 °C at every temperature, which is a rough stand-in for a hot or concentrated bath, and its own entropy is counted in the energy. Bringing molecules together costs a gas's entropy here, so a barrier from the separate reactants probably grows too fast with temperature, by roughly 15 kJ/mol in 100 K, and these rates give no reliable activation energy."}, "known_errors": "These calculations missed their check against measurements, in every method. On 31 measured rates of molecules in water, ωB97M-V's barriers are 13 kJ/mol (17%) off on average, which is over a hundredfold in rate. It orders 49 of 53 clearly different pairs of molecules' rates rightly, but its differences are about as far off as the measured ones are large. Against 19 etch rates of Si, Ge and their compounds, each taken as one site's barrier, it's 27 kJ/mol (30%) off, and orders only 16 of 21 clear pairs rightly, so it doesn't predict selectivities. Its 22 activation energies are 30 kJ/mol (51%) too low on average. No molecule tested an oxidation, fluoride's attack on Si, or any bond of Si or Ge but Si–O, and nothing tested HfO₂, ZrO₂, a low-k film or any III–V compound but AlN. For metals, ωB97M-V's barriers are 15 kJ/mol (29%) too low on average for eight exchanges on dissolved Al and Ga. Against nine etch rates of metals' oxides they are 44 (54%) too low, and order only 8 of 14 clear pairs rightly. In our own tests, three new searches in place of the one, with an earlier and less thorough way of following them up, moved 102 barriers by 4 kJ/mol (6%) on average, 13 of them by over 10, and by at most 26. Converging and vibrating the structures again in a triple-zeta basis on every atom moved 21 smaller cases' barriers by 1.2 kJ/mol (1.4%) on average, and by at most 4. The forces leave out the grid's response. Adding it, on a finer grid, moved 34 structures' free energies by 0.3 kJ/mol on average (0.4% of a typical barrier), and by at most 3.", "separate_reactants": {"about": "The zero of every level is the cluster alone at 1 mol/L, and the etchant together with its waters at 13.8 mol/L, which is pure water's 55.3 shared among such clusters, each in the continuum. Its metal has taken up no more water there, so the other levels include any that it then binds.", "cluster": {"centre": "Sn6", "centre's_charge": 2.27, "centre's_neighbours": [{"atoms": "Sn6–O5", "group": "O(Si), which leaves", "length_ang": 1.927, "bond_order": 0.73, "charge": -1.01, "hydrogen_bonds_accepted": 0}, {"atoms": "Sn6–F7", "group": "F", "length_ang": 1.927, "bond_order": 0.61, "charge": -0.6, "hydrogen_bonds_accepted": 0, "angle_from_the_leaving_atom": 110}, {"atoms": "Sn6–F8", "group": "F", "length_ang": 1.931, "bond_order": 0.6, "charge": -0.6, "hydrogen_bonds_accepted": 0, "angle_from_the_leaving_atom": 113}, {"atoms": "Sn6–F9", "group": "F", "length_ang": 1.93, "bond_order": 0.6, "charge": -0.6, "hydrogen_bonds_accepted": 0, "angle_from_the_leaving_atom": 115}], "highest_filled_eV": -11.766, "lowest_empty_eV": -1.07}, "etchant_with_its_waters": {"molecules": "4 H₂O", "highest_filled_eV": -11.552}}, "mechanism": "hydrolysis, in which the metal's uptake of water isn't counted as a step of its own", "lowest_path_found": [{"point": "the reactants' complex", "molecules": "SiSnH₇O₆F₃ + 2 H₂O", "free_energy_at_25_C_kJ_per_mol": {"ωB97M-V": -130.6, "PBE0-D3(BJ)": -122.8, "r²SCAN-D4": -140.9, "LC-ωPBE-D3(BJ)": -127.6, "ωB97M-V in C-PCM": -135.3}, "energy_without_thermal_terms_by_ωB97M-V_kJ_per_mol": -198.0, "centre": "Sn6", "centre's_charge": 2.1, "centre's_neighbours": [{"atoms": "Sn6–O5", "group": "O(Si), which leaves", "length_ang": 1.999, "bond_order": 0.56, "charge": -1.05, "hydrogen_bonds_accepted": 0}, {"atoms": "Sn6–F7", "group": "F", "length_ang": 2.009, "bond_order": 0.46, "charge": -0.65, "hydrogen_bonds_accepted": 1, "angle_from_the_leaving_atom": 93}, {"atoms": "Sn6–F8", "group": "F", "length_ang": 1.984, "bond_order": 0.5, "charge": -0.66, "hydrogen_bonds_accepted": 0, "angle_from_the_leaving_atom": 95}, {"atoms": "Sn6–F9", "group": "F", "length_ang": 1.984, "bond_order": 0.5, "charge": -0.66, "hydrogen_bonds_accepted": 0, "angle_from_the_leaving_atom": 172}, {"atoms": "Sn6–O11", "group": "OH₂", "length_ang": 2.137, "bond_order": 0.39, "charge": -0.72, "hydrogen_bonds_accepted": 0, "angle_from_the_leaving_atom": 87}, {"atoms": "Sn6–O13", "group": "OH₂", "length_ang": 2.162, "bond_order": 0.36, "charge": -0.72, "hydrogen_bonds_accepted": 0, "angle_from_the_leaving_atom": 89}]}, {"point": "saddle 1", "what": "Between the two ends of its descents, Sn6–O5 breaks.", "unstable_mode_per_cm": "82i", "that_mode_mostly_changes": ["O5–Sn6"], "free_energy_at_25_C_kJ_per_mol": {"ωB97M-V": -69.3, "PBE0-D3(BJ)": -50.4, "r²SCAN-D4": -78.0, "LC-ωPBE-D3(BJ)": -56.1, "ωB97M-V in C-PCM": -73.7}, "energy_without_thermal_terms_by_ωB97M-V_kJ_per_mol": -136.3, "centre": "Sn6", "centre's_charge": 2.07, "centre's_neighbours": [{"atoms": "Sn6–O5", "group": "OH(Si), which leaves", "length_ang": 2.575, "bond_order": 0.16, "charge": -0.89, "hydrogen_bonds_accepted": 0}, {"atoms": "Sn6–F7", "group": "F", "length_ang": 2.007, "bond_order": 0.47, "charge": -0.68, "hydrogen_bonds_accepted": 0, "angle_from_the_leaving_atom": 140}, {"atoms": "Sn6–F8", "group": "F", "length_ang": 1.982, "bond_order": 0.5, "charge": -0.62, "hydrogen_bonds_accepted": 1, "angle_from_the_leaving_atom": 85}, {"atoms": "Sn6–F9", "group": "F", "length_ang": 2.019, "bond_order": 0.44, "charge": -0.65, "hydrogen_bonds_accepted": 1, "angle_from_the_leaving_atom": 71}, {"atoms": "Sn6–O11", "group": "OH₂", "length_ang": 2.257, "bond_order": 0.3, "charge": -0.69, "hydrogen_bonds_accepted": 0, "angle_from_the_leaving_atom": 145}, {"atoms": "Sn6–O12", "group": "OH", "length_ang": 2.003, "bond_order": 0.62, "charge": -0.88, "hydrogen_bonds_accepted": 1, "angle_from_the_leaving_atom": 85}, {"atoms": "Sn6–O13", "group": "OH₂", "length_ang": 2.252, "bond_order": 0.3, "charge": -0.69, "hydrogen_bonds_accepted": 0, "angle_from_the_leaving_atom": 64}]}, {"point": "the products' complex", "molecules": "SnH₅O₃F₃ + SiH₄O₄ + H₂O", "free_energy_at_25_C_kJ_per_mol": {"ωB97M-V": -111.4, "PBE0-D3(BJ)": -103.0, "r²SCAN-D4": -120.7, "LC-ωPBE-D3(BJ)": -106.0, "ωB97M-V in C-PCM": -111.5}, "energy_without_thermal_terms_by_ωB97M-V_kJ_per_mol": -178.5, "centre": "Sn6", "centre's_charge": 2.1, "centre's_neighbours": [{"atoms": "Sn6–O5", "group": "OH(Si), which leaves", "length_ang": 4.055, "bond_order": 0, "charge": -0.88, "hydrogen_bonds_accepted": 1}, {"atoms": "Sn6–F7", "group": "F", "length_ang": 1.987, "bond_order": 0.49, "charge": -0.66, "hydrogen_bonds_accepted": 0}, {"atoms": "Sn6–F8", "group": "F", "length_ang": 2.009, "bond_order": 0.45, "charge": -0.64, "hydrogen_bonds_accepted": 1}, {"atoms": "Sn6–F9", "group": "F", "length_ang": 1.983, "bond_order": 0.5, "charge": -0.66, "hydrogen_bonds_accepted": 0}, {"atoms": "Sn6–O11", "group": "OH₂", "length_ang": 2.162, "bond_order": 0.37, "charge": -0.72, "hydrogen_bonds_accepted": 0}, {"atoms": "Sn6–O12", "group": "OH₂", "length_ang": 2.18, "bond_order": 0.36, "charge": -0.7, "hydrogen_bonds_accepted": 0}, {"atoms": "Sn6–O13", "group": "OH", "length_ang": 2.01, "bond_order": 0.61, "charge": -0.89, "hydrogen_bonds_accepted": 1}]}], "barrier": {"at_25_C_kJ_per_mol": {"ωB97M-V": 61.3, "PBE0-D3(BJ)": 72.5, "r²SCAN-D4": 62.9, "LC-ωPBE-D3(BJ)": 71.5, "ωB97M-V in C-PCM": 61.6}, "range_over_the_methods_kJ_per_mol": 11.2, "that_range_as_percent_of_ωB97M-V's_barrier": 18, "by_ωB97M-V_it_runs": "from the reactants' complex to saddle 1", "its_parts_by_ωB97M-V_kJ_per_mol": {"energy_in_a_vacuum": 27.9, "the_continuum": 33.8, "zero_point_energy": -1.0, "thermal_enthalpy": 0.1, "minus_T_times_entropy": 0.5}, "the_same_rise_by_the_structures'_B3LYP-D4_kJ_per_mol": 74.8}, "rates": [{"celsius": 25, "barrier_by_ωB97M-V_kJ_per_mol": 61.3, "log10_of_the_rate_per_second_in_pure_water": {"ωB97M-V": 2.1, "PBE0-D3(BJ)": 0.1, "r²SCAN-D4": 1.8, "LC-ωPBE-D3(BJ)": 0.3, "ωB97M-V in C-PCM": 2.0}}, {"celsius": 80, "barrier_by_ωB97M-V_kJ_per_mol": 61.4, "log10_of_the_rate_per_second_in_pure_water": {"ωB97M-V": 3.8, "PBE0-D3(BJ)": 2.1, "r²SCAN-D4": 3.6, "LC-ωPBE-D3(BJ)": 2.3, "ωB97M-V in C-PCM": 3.7}}, {"celsius": 160, "barrier_by_ωB97M-V_kJ_per_mol": 61.5, "log10_of_the_rate_per_second_in_pure_water": {"ωB97M-V": 5.5, "PBE0-D3(BJ)": 4.2, "r²SCAN-D4": 5.3, "LC-ωPBE-D3(BJ)": 4.3, "ωB97M-V in C-PCM": 5.5}}], "net_reaction": {"about": "That bond's reaction with the neutral reagent, between separate molecules in the continuum with no explicit water, each at 1 mol/L but for water, which is pure. Against eight measured equilibria, ωB97M-V's net reactions are 28 kJ/mol (109%) too favourable for the four in which HF replaces a borate's OH, and 6 (47%) off on average for the rest.", "smiles": "O + O[Si](O)(O)[O][Sn]([F])([F])[F] >> O[Si](O)(O)O + [OH][Sn]([F])([F])[F]", "free_energy_at_25_C_kJ_per_mol": {"ωB97M-V": -13.4, "PBE0-D3(BJ)": -14.0, "r²SCAN-D4": -15.1, "LC-ωPBE-D3(BJ)": -10.8, "CCSD(T)": -11.9, "ωB97M-V in C-PCM": -7.7}, "energy_without_thermal_terms_by_ωB97M-V_kJ_per_mol": 8.1}, "starts_in_the_search": 11762, "series": ["MF₃–OSi(OH)₃, in which what changes is the element M", "SnF₃–OSi(OH)₃ with each etchant"], "structures_ang": {"the separate cluster": ["O 0.607 0.539 -1.526", "Si -0.114 1.095 -0.174", "O 0.739 2.201 0.667", "O -1.532 1.784 -0.575", "O -0.322 -0.248 0.753", "Sn -0.023 -2.138 0.524", "F -0.833 -3.117 1.972", "F 1.844 -2.628 0.525", "F -0.765 -2.884 -1.095", "H 0.845 1.141 -2.247", "H 1.567 1.939 1.098", "H -2.012 2.315 0.078"], "the reactants' complex": ["O 0.251 -0.654 -2.456", "Si 0.054 -1.796 -1.281", "O -1.411 -2.530 -1.366", "O 1.213 -2.914 -1.579", "O 0.240 -1.019 0.118", "Sn -0.946 -0.378 1.593", "F -2.564 -1.269 0.800", "F -0.570 -1.912 2.795", "F -2.040 0.499 2.996", "O 0.340 1.849 -1.426", "O 0.759 0.648 2.370", "O 2.146 1.888 0.633", "O -1.428 1.366 0.411", "H 0.233 -0.905 -3.391", "H -2.065 -2.208 -0.712", "H 1.183 -3.753 -1.095", "H 0.197 2.576 -2.051", "H 0.345 1.011 -1.953", "H 1.341 1.154 1.676", "H 0.573 1.262 3.102", "H 1.593 1.900 -0.186", "H 2.948 1.394 0.401", "H -0.762 1.619 -0.315", "H -1.629 2.171 0.919"], "saddle 1": ["O -1.893 -0.924 1.817", "Si -1.228 0.558 1.881", "O -2.123 1.749 1.204", "O -1.078 1.050 3.429", "O 0.222 0.428 1.094", "Sn 0.302 -0.719 -1.211", "F 1.438 -1.999 -2.259", "F 1.435 0.820 -1.739", "F -1.279 0.536 -1.157", "O 1.776 2.452 0.472", "O -0.650 -0.830 -3.254", "O -0.875 -2.103 -0.366", "O 1.998 -1.213 0.186", "H -1.603 -1.483 1.046", "H 2.269 -2.147 0.176", "H -0.693 0.439 4.075", "H 1.738 -0.988 1.099", "H 1.337 3.316 0.426", "H 1.803 2.128 -0.450", "H -0.046 -1.073 -3.977", "H -0.373 -2.912 -0.171", "H 0.777 1.260 0.983", "H -2.125 1.685 0.231", "H -1.129 -0.032 -3.535"], "the products' complex": ["O 1.263 -2.004 -2.175", "Si -0.332 -1.708 -2.255", "O -0.836 -2.412 -3.635", "O -1.185 -2.283 -0.991", "O -0.608 -0.067 -2.240", "Sn 1.309 0.186 1.324", "F 2.351 1.863 1.549", "F 0.003 -1.336 1.213", "F 2.300 -0.724 2.780", "O -1.979 2.123 1.619", "O 0.000 1.281 -0.005", "O -0.014 0.899 2.902", "O 2.358 -0.553 -0.223", "H 1.746 -1.491 -1.467", "H -2.134 3.073 1.746", "H -0.870 -1.997 -0.104", "H -0.270 0.803 -0.842", "H -2.858 1.709 1.600", "H -0.823 1.645 0.418", "H -0.232 0.462 -2.962", "H 0.415 1.454 3.578", "H -0.822 1.400 2.581", "H -1.781 -2.413 -3.850", "H 3.000 0.092 -0.562"]}, "run_times": ["search by a learned potential (OrbMol-v2) plus a model of solvation (24 atoms): 510 s on 32 vCPUs (Intel Xeon).", "convergence of saddles, with the descents to their ends, by B3LYP-D4 in C-PCM water, in PySCF, 2 runs (24 atoms): 458 to 993 s each on 8 vCPUs (AMD EPYC, Intel Xeon).", "relaxation of the lowest candidates by B3LYP-D4 in C-PCM water, in PySCF, 3 runs (12 to 24 atoms): 286 to 487 s each on 8 vCPUs (AMD EPYC, Intel Xeon).", "search by a learned potential (OrbMol-v2) plus a model of solvation, 5 runs (12 to 24 atoms): 112 to 640 s each on 16 vCPUs (AMD EPYC).", "vibrations by B3LYP-D4 in C-PCM water, in PySCF, 5 runs (12 to 24 atoms): 131 to 1,155 s each on 16 vCPUs (AMD EPYC).", "def2-TZVPD single points in PySCF, in four functionals in SMD water, and in ωB97M-V also in C-PCM and a vacuum, 4 runs (24 atoms): 467 to 609 s each on 8 vCPUs (AMD EPYC).", "relaxation of the lowest candidates by B3LYP-D4 in C-PCM water, in PySCF, 4 runs (3 to 12 atoms): 17 to 133 s each on 4 vCPUs (AMD EPYC).", "vibrations by B3LYP-D4 in C-PCM water, in PySCF, 4 runs (3 to 12 atoms): 7 to 235 s each on 4 vCPUs (AMD EPYC, Intel Xeon).", "search by a learned potential (OrbMol-v2) plus a model of solvation, 3 runs (3 to 9 atoms): 10 to 208 s each on 4 vCPUs (AMD EPYC).", "def2-TZVPD single points in PySCF, in four functionals in SMD water, and in ωB97M-V also in C-PCM and a vacuum, 5 runs (3 to 12 atoms): 18 to 250 s each on 4 vCPUs (AMD EPYC, Intel Xeon)."]}